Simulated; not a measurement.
{"material": "GaN with Zn on 16.7% of the cation sites and Hf on 16.7% of the cation sites, as a (0001) film at -2% biaxial strain", "wanted": "its permittivity, stiffness and piezoelectric constants", "series": ["GaN with 8 X on cation sites and 8 Hf on cation sites, in a cell of 48 formula units, as a film at -2% strain: the element X changes", "GaN with 8 Zn on cation sites and 8 X on cation sites, in a cell of 48 formula units, as a film at -2% strain: the element X changes", "GaN with n Zn on cation sites and n Hf on cation sites, in a cell of 48 formula units, as a film at -2% strain: the number n changes", "GaN with 8 Zn on cation sites and 8 Hf on cation sites, in a cell of 48 formula units, as a film: the strain changes"], "method": "Plane-wave PAW DFT in our DFT code, at 0 K, in a neutral periodic cell of 48 formula units, Ga32Zn8Hf8N48, with a smooth cutoff centred at 570 eV (510 in HSE06). Structures were searched with the learned potential PET-MAD, and relaxed on the forces of r²SCAN+rVV10. The cations are in one fixed quasi-random arrangement. The film is a bulk cell with no surfaces, whose plane is held at this strain from the same composition's stress-free wurtzite phase (positive is tensile). Its height is free. Values in r²SCAN, PBEsol and LDA are each relaxed again in that functional, on its own lattice. Gaps are between the last filled and the first empty level on four k-points that include Γ, after a search for lower electronic states, and HSE06's are on the r²SCAN+rVV10 structures. Optical permittivities and Born charges are by perturbation theory, on k-points that our DFT code refines. The ions' harmonic response, the stiffness and the Berry phases are by finite differences on a shifted 2×2×2 k-mesh.", "definitions": "Permittivities are relative and at fixed strain, stiffnesses are at fixed field, and piezoelectric constants are the proper ones. All are those of one domain, with no part from moving walls, hopping defects or a change of phase. Axis 3 is c, from a cation to the anion that it bonds along c, and the tensors are averaged about it. d33f = e33/C33 and e31f = e31 − e33·C13/C33 are a clamped film's, kt² = e33²/(e33² + ε₀·ε33·C33), and the sound speed is the longitudinal one at open circuit. Stiffnesses are the slopes of the stress in the strained state, and C13 is that of σ3. The effective polar frequency is that at which one vibration with all the Born charges' strength would give the ions' part of the permittivity. The shifts are means along axis 3, for a field or a strain along it, and linearity is tested only there. Coordinations are Hoppe's effective ones.", "known_errors": ["Mean errors of r²SCAN+rVV10 against measurements at room temperature, with marks that were set beforehand: undoped wurtzites' stiffness, 5% on 15 values (mark 10%); undoped wurtzites' piezoelectric constants, 17% on 6 values (mark 20%); undoped wurtzites' static permittivity, 8% on 5 values (mark 15%); d33 in wurtzite alloys other than AlScN, 57% on 4 values (mark 30%), which misses; their gain in d33, 37% on 6 changes with doping (mark 50%); wurtzites' optical permittivity, 12% on 11 values (mark 10%) and 37% on 5 changes with doping (mark 50%), which misses.", "For GaN alone, the sizes were off by these amounts: static permittivity +0 to +1% (2 values); stiffness −2 to +5% (5 values); optical permittivity +1% (1 value).", "Most alloys' measured values are films' or resonators', and laboratories differ by up to about half, so that error may not all be the method's. Strained films, GaN's piezoelectric constants and hosts other than AlN, GaN and ZnO weren't checked against measurements.", "Against denser k-meshes, in three alloys, the semilocal permittivities, stiffnesses and e33 moved by 0.2% at most, and the shears' e by under 2%.", "In 8 polar cells VASP, along our DFT code's patterns of shifts, differed on average by 12.6% in the ions' part of ε33, 1.2% in e33 and 0.3% in C33.", "In 12 nitride alloys, the standard deviation between two or three quasi-random arrangements was 0 to 8% in e33, 1 to 12% in d33f and 0 to 5% in ε33."], "phases": {"wurtzite": {"static_permittivity_33": {"r²SCAN+rVV10": 12.15, "r²SCAN": 12.22, "PBEsol": 12.9, "LDA": 12.48}, "static_permittivity_11": {"r²SCAN+rVV10": 10.36, "r²SCAN": 10.39, "PBEsol": 11.04, "LDA": 10.71}, "optical_permittivity_33": {"r²SCAN+rVV10": 6.12, "r²SCAN": 6.09, "PBEsol": 6.73, "LDA": 6.6}, "optical_permittivity_11": {"r²SCAN+rVV10": 5.85, "r²SCAN": 5.83, "PBEsol": 6.44, "LDA": 6.31}, "e33_C_per_m2": {"r²SCAN+rVV10": 0.97, "r²SCAN": 0.86, "PBEsol": 0.91, "LDA": 1.01}, "e31_C_per_m2": {"r²SCAN+rVV10": -0.64, "r²SCAN": -0.62, "PBEsol": -0.63, "LDA": -0.66}, "e15_C_per_m2": {"r²SCAN+rVV10": -0.4, "r²SCAN": -0.36, "PBEsol": -0.38, "LDA": -0.4}, "d33f_pm_per_V": {"r²SCAN+rVV10": 2.99, "r²SCAN": 2.68, "PBEsol": 2.95, "LDA": 3.09}, "e31f_C_per_m2": {"r²SCAN+rVV10": -1.01, "r²SCAN": -0.94, "PBEsol": -0.98, "LDA": -1.06}, "thickness_coupling_kt2_percent": {"r²SCAN+rVV10": 2.6, "r²SCAN": 2.1, "PBEsol": 2.3, "LDA": 2.8}, "C33_GPa": {"r²SCAN+rVV10": 324, "r²SCAN": 322, "PBEsol": 309, "LDA": 328}, "C11_GPa": {"r²SCAN+rVV10": 318, "r²SCAN": 317, "PBEsol": 302, "LDA": 320}, "C12_GPa": {"r²SCAN+rVV10": 157, "r²SCAN": 153, "PBEsol": 149, "LDA": 160}, "C13_GPa": {"r²SCAN+rVV10": 125, "r²SCAN": 120, "PBEsol": 120, "LDA": 130}, "C44_GPa": {"r²SCAN+rVV10": 70, "r²SCAN": 71, "PBEsol": 66, "LDA": 69}, "sound_speed_along_c_km_per_s": {"r²SCAN+rVV10": 6.81, "r²SCAN": 6.8, "PBEsol": 6.65, "LDA": 6.77}, "gap_eV": {"r²SCAN+rVV10": 1.69, "r²SCAN": 1.71, "PBEsol": 1.28, "LDA": 1.45, "HSE06": 2.55}, "lattice_constants_A": {"r²SCAN+rVV10": [3.193, 5.3], "r²SCAN": [3.2, 5.312], "PBEsol": [3.195, 5.307], "LDA": [3.165, 5.26]}, "what_explains_them_in_r²SCAN+rVV10": {"c_over_a": 1.66, "mean_u": 0.3739, "least_and_most_buckling_of_a_column_A": [0.55, 0.73], "volume_per_cation_site_A3": 23.4, "density_g_per_cm3": 7.176, "by_element": {"Ga": {"coordination": 3.9, "bond_A": 1.936, "bader_charge_e": 1.66, "born_charge_11_33_e": [2.69, 2.82], "shift_against_N_pm_per_MV_per_cm": 0.25, "shift_against_N_pm_per_percent_of_strain": 0.72}, "Zn": {"coordination": 3.9, "bond_A": 2.014, "bader_charge_e": 1.11, "born_charge_11_33_e": [1.86, 2.03], "shift_against_N_pm_per_MV_per_cm": 0.27, "shift_against_N_pm_per_percent_of_strain": 0.76}, "Hf": {"coordination": 4.0, "bond_A": 2.029, "bader_charge_e": 2.32, "born_charge_11_33_e": [3.63, 3.9], "shift_against_N_pm_per_MV_per_cm": 0.32, "shift_against_N_pm_per_percent_of_strain": 2.03}, "N": {"coordination": 3.9, "bond_A": 1.963, "bader_charge_e": -1.68, "born_charge_11_33_e": [-2.71, -2.87]}}, "mean_stress_in_the_plane_GPa": -7.2, "effective_polar_frequency_11_33_per_cm": [540, 493], "ions'_part_of_the_permittivity_33": {"linear": 6.02, "between fields of ±1 MV/cm": 6.03}, "with_the_ions_clamped": {"e33_C_per_m2": -1.01, "C33_GPa": 436}, "ions'_part_of_e33_C_per_m2": {"linear": 1.97, "between strains of ±0.5%": 1.98}}}}, "changes": {"from": "GaN with Zn on 16.7% of the cation sites and Hf on 16.7% of the cation sites, as a (0001) film at 0% biaxial strain", "the wurtzite phase's static permittivity along c": {"r²SCAN+rVV10": -1.24, "r²SCAN": -1.17, "PBEsol": -1.35, "LDA": -1.41, "methods_agree_on_the_sign": "yes"}, "the wurtzite phase's e33, in C/m²": {"r²SCAN+rVV10": -0.64, "r²SCAN": -0.61, "PBEsol": -0.66, "LDA": -0.72, "methods_agree_on_the_sign": "yes"}, "the wurtzite phase's d33 with its plane clamped, in pm/V": {"r²SCAN+rVV10": -2.89, "r²SCAN": -2.68, "PBEsol": -3.13, "LDA": -3.24, "methods_agree_on_the_sign": "yes"}, "the wurtzite phase's thickness coupling kt², in %": {"r²SCAN+rVV10": -4.8, "r²SCAN": -4.1, "PBEsol": -4.7, "LDA": -5.4, "methods_agree_on_the_sign": "yes"}, "the wurtzite phase's C33, in GPa": {"r²SCAN+rVV10": 50, "r²SCAN": 48, "PBEsol": 50, "LDA": 54, "methods_agree_on_the_sign": "yes"}}, "r²SCAN+rVV10_structure_of_the_wurtzite_phase": {"cell_A": [[9.58, 0.0, 0.0], [0.0, 11.062, 0.0], [0.0, 0.0, 10.599]], "fractional_positions": {"Ga": "0.9932 0.0059 0.9965; 0.1671 0.2425 0.0002; 0.0037 0.1635 0.2487; 0.9957 0.0054 0.5012; 0.1651 0.2454 0.5029; 0.0006 0.1680 0.7486; 0.1686 0.4104 0.7481; 0.9978 0.6724 0.2585; 0.1644 0.9291 0.2504; 0.9997 0.4971 0.5116; 0.9917 0.6675 0.7462; 0.1668 0.9305 0.7498; 0.3290 0.1654 0.2539; 0.5012 0.4065 0.2512; 0.5028 0.2421 0.5036; 0.3365 0.4953 0.9976; 0.5051 0.7552 0.9875; 0.5002 0.9269 0.2528; 0.5101 0.7588 0.5085; 0.4971 0.9180 0.7493; 0.8307 0.2406 0.9928; 0.6674 0.1583 0.2539; 0.6667 0.9982 0.5008; 0.8334 0.2448 0.5053; 0.6654 0.1625 0.7425; 0.8273 0.4127 0.7458; 0.6614 0.5008 0.9899; 0.8344 0.9235 0.2518; 0.6708 0.4993 0.5101; 0.8322 0.7554 0.5057; 0.6659 0.6678 0.7509; 0.8328 0.9202 0.7519", "Zn": "0.1692 0.4089 0.2542; 0.3381 0.0003 0.0001; 0.3374 0.0057 0.5012; 0.3337 0.1632 0.7441; 0.5007 0.4124 0.7479; 0.3367 0.6674 0.7555; 0.6669 0.9930 0.9978; 0.8265 0.7589 0.9977", "Hf": "0.9987 0.4958 0.9950; 0.1591 0.7610 0.9886; 0.1704 0.7595 0.5108; 0.5005 0.2422 0.9958; 0.3323 0.6678 0.2372; 0.3379 0.4939 0.5029; 0.8372 0.4093 0.2545; 0.6700 0.6702 0.2478", "N": "0.9978 0.0020 0.1839; 0.1646 0.2445 0.1839; 0.9977 0.1686 0.4336; 0.1592 0.4156 0.4436; 0.9970 0.0040 0.6838; 0.1591 0.2508 0.6836; 0.9994 0.1710 0.9342; 0.1736 0.4113 0.9350; 0.9994 0.5091 0.1894; 0.1554 0.7581 0.1876; 0.9987 0.6647 0.4438; 0.1559 0.9226 0.4321; 0.9978 0.4989 0.6951; 0.1577 0.7563 0.7020; 0.9934 0.6632 0.9290; 0.1593 0.9311 0.9318; 0.3330 0.0007 0.1940; 0.5027 0.2437 0.1934; 0.3327 0.1768 0.4346; 0.5154 0.4118 0.4340; 0.3332 0.9919 0.6852; 0.5065 0.2462 0.6818; 0.3266 0.1683 0.9356; 0.4992 0.4182 0.9409; 0.3418 0.4926 0.1866; 0.5025 0.7598 0.1801; 0.3420 0.6705 0.4331; 0.5072 0.9139 0.4339; 0.3259 0.4992 0.6893; 0.5049 0.7504 0.6868; 0.3347 0.6640 0.9560; 0.4990 0.9125 0.9299; 0.6679 0.9986 0.1913; 0.8330 0.2409 0.1811; 0.6706 0.1646 0.4369; 0.8354 0.4154 0.4471; 0.6675 0.9972 0.6832; 0.8335 0.2486 0.6866; 0.6729 0.1637 0.9254; 0.8237 0.4099 0.9350; 0.6659 0.4947 0.1827; 0.8411 0.7566 0.1934; 0.6705 0.6651 0.4414; 0.8348 0.9172 0.4375; 0.6718 0.5044 0.6886; 0.8311 0.7529 0.6872; 0.6642 0.6633 0.9366; 0.8403 0.9207 0.9311"}}, "run_times": ["one phase's search with PET-MAD, and its r²SCAN+rVV10 relaxations in our DFT code, 2 runs (96 atoms): 122 to 234 s each on 8 vCPUs (AMD EPYC).", "one phase's r²SCAN+rVV10 relaxations in our DFT code as a clamped film, with starts and steps from PET-MAD (96 atoms): 129 s on 8 vCPUs (AMD EPYC).", "r²SCAN+rVV10 relaxations and responses to fields and strains, for 1 phase, in our DFT code (96 atoms): 144 s on one H100.", "the phases relaxed again in r²SCAN, in our DFT code, with steps from PET-MAD (96 atoms): 113 s on 8 vCPUs (AMD EPYC).", "r²SCAN relaxations and responses to fields and strains, for 1 phase, in our DFT code (96 atoms): 95 s on one H100.", "the phases relaxed again in PBEsol, in our DFT code, with steps from PET-MAD (96 atoms): 118 s on 8 vCPUs (Intel Xeon).", "PBEsol relaxations and responses to fields and strains, for 1 phase, in our DFT code (96 atoms): 87 s on one H100.", "the phases relaxed again in LDA, in our DFT code, with steps from PET-MAD (96 atoms): 55 s on 8 vCPUs (AMD EPYC).", "LDA relaxations and responses to fields and strains, for 1 phase, in our DFT code (96 atoms): 76 s on one H100.", "HSE06 single points in our DFT code, with a search for lower electronic states (96 atoms): 14 s on one H100."]}